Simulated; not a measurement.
{"film": "Rh", "face": "Rh(111)", "precursor": "Rh(acac)3", "co_reactants": ["N2O"], "abbreviations": {"Hacac": "acetylacetone (enol), C5H8O2", "acac": "acetylacetonate, C5H7O2"}, "about": "A calculated cycle of thermal atomic layer deposition (ALD), in growth on one face of the film itself, so it says nothing of nucleation on another material. Its values are calculated, and use a measurement only where they say so. The precursor and the process may never have been tried, and volatility wasn't calculated. * marks an adsorbed species, (g) a gas and (s) a solid. Formulas show which atoms are joined, and no multiple bonds.", "caveat": "In rev-vdW-DF2's tests of this slab with Cl, CO and an adatom, a finer k-mesh than the energies' moved an energy of adsorption by up to 0.01 eV (0.6%), a wider cell (where the site was the same) by 0.04 eV (2.1%), and more held layers by 0.06 eV (3.0%), where the percentages are of those energies' mean size. The clean slab has no moment in rev-vdW-DF2, but r²SCAN+rVV10 has a magnetic state that is 3 meV an atom lower, which isn't used.", "series": ["Thermal ALD on Rh(111) with N2O, in which the metal's precursor changes", "Thermal ALD on Rh(111) from Rh(acac)3, in which the co-reactant changes", "Thermal ALD from Rh(acac)3 and N2O, in which the film or its face changes"], "conditions": "Rh(acac)3 at 10 Pa for 2 s, then N2O at 100 Pa for 10 s, each followed by 5 s in vacuum.", "method": {"slab": "The slab was cut from the crystal at rev-vdW-DF2's lattice (a = 3.811 Å), and is 6.6 Å thick, with its lowest 50% of atoms held.", "dft": "Plane-wave PAW DFT in our DFT code. Each adsorbed fragment and each step was calculated alone on a slab about 11 to 14 Å wide. Learned potentials proposed poses and paths, and rev-vdW-DF2 gave the structures and the adsorbates' harmonic vibrations. r²SCAN+rVV10, optB88-vdW and RPBE are single points on those. optB88-vdW is close kin to rev-vdW-DF2, so their agreement shows little. RPBE has no dispersion, and can leave a molecule unbound on those structures, which acts as a false barrier to its landing, so its kinetics means little for bulky precursors. r²SCAN+rVV10 would make this slab a magnet, so for states with a moment it ran without spin, and rev-vdW-DF2's change with spin was added. ", "network": "The steps were listed by rule: the loss of each ligand, the scissions of small fragments, chosen transfers of H and of ligands, and the ways to volatile products. A step outside that list may be faster. A metal complex or silane that any of our cycles doses is taken only in the pose in which it lands, even where a step makes it on the face. Some have a form that is lower by 0.2 to about 2 eV, so such a step can be far too slow. A larger ligand breaks down only by the one or two routes that a rough search with the learned potential PET-MAD found easiest, and takes H in one order. That choice matters: for one Ru precursor, adding other cycles' carbon fragments cut the growth 7 to 600 times, and the precursor's own deposition thousands of times.", "rates": "Harmonic transition-state theory, on the adsorbates' own modes less a saddle's lowest, with those under 50 cm⁻¹ raised to that, and ideal gases with their full entropy. There's no tunnelling, and equivalent paths count once. Diffusion and a molecule's landing in its adsorbed state are assumed to have no barrier. An atom joins or leaves a solid, with no barrier, as a bare adatom. On a flat face a lone one usually lies well above the solid, so the last ligand may leave more easily at a real step or island. A metal atom can also do so with one of the face's O, as at a kink, and in a further run with one halogen. Either can give etching, which may or may not be real. Where DFT's layers of a compound film's own elements, or of Al or Zn, gather into islands, atoms also pass straight between those and the solids, which can speed etching as well as growth, though a step's values are a lone adatom's. Other atoms first have to leave theirs.", "simulation": "Our own mean-field rate equations, with 15 sites a nm² and nothing fitted to measurements, ran from the clean face for up to 100 cycles. Residues can go on building up for thousands, so even a growth that isn't marked as still changing may later fall, or stop. By-products never return, one with a metal, Si or B but no C or H leaves no faster than its vapour pressure in that functional allows (where it isn't also a reactant, and the calculated solids and 100 Pa of O2 can make it up; RPBE's is often many powers of ten above the others', and can give false etching), and the face keeps its structure. In a cycle, residues stay on top and block the face, and a solid that their chemical potentials favour is only noted. The precursor was also run by itself, on the steps that all its cycles on this face share, and once more with its metal's carbides, nitrides, oxides and phosphides free to grow and one atomic layer of the film within reach. Any carbon of its own can also become graphite, with no barrier, in a third such run, and in no other. In those three its own O, and its N except on a nitride, are crowded as its other fragments are. No other solid has a surface of its own, so the model can miss the growth of an oxide that ends a real window. The cycles ended sooner only where they repeated exactly, or were very slow to integrate. Any others are marked as still changing if their deposit varied by over 5% plus 0.005 atoms a nm² in the last 30, unless they swing. A swing's mean can depend on the time steps. Bare foreign adatoms that are under 1e-20 a site name no solid, unless the face also holds islands of them, or bare carbon chains.", "crowding": "A fragment's binding weakens as in DFT's layers of it, or of one with the same two or more atoms other than H, and steeply beyond the densest, which a small cell can make too sharp for a large ligand. Any other, and NH3, is raised by the layer's spreading pressure times its van der Waals footprint, and if it's volatile by at most its binding. Any attraction in DFT's layers is left out, unless single atoms gather into islands. A gas with a calculated vapour pressure counts as volatile above 1e-4 Pa, a sharp switch that can itself start or stop the growth. Only this cycle's own layers lend their curves, so another cycle on this face may crowd the same fragment differently. A molecule that may lie on top of the layer takes almost no room, so one that evaporates slowly can pile up past a layer. A metal complex's saddle is raised as its reactants are, and any other by the mean of its two sides. There are no hydrogen bonds between unlike species, so NH3 and H2O are hindered too much. In 5678 of our rev-vdW-DF2 calculations of a fragment or a saddle in a layer of another, made after this rule was chosen, the mean rise was 0.52 eV, and 0.80 eV by this rule, whose mean error was 0.50 eV (77% of the rises' mean size). 40% of those layers were of O, CO, Cl or F, and 75% on pure metals. A full layer can jam, since a step's products need their whole size in it, which can give a false lack of growth. Growth can be very sensitive to those sizes: making one residue 7% smaller cut one cycle's a hundredfold, and giving fragments that differ only in H their own sizes, in place of one, moved some onsets by over 200 K, in several functionals alike. The model also assumes that H crowds only H, that bare metal atoms crowd only each other, that a co-reactant's own O, N, halogen, Si, B, Al or Zn species crowd only each other (but for O beside a halide or oxide precursor), and that all the rest crowd each other. In DFT's layers those groups do crowd each other. The assumption stands in for a real layer's defects and for reactions on top of it, so the groups' amounts can add up to more than a real face holds. One further run has a single group. Where a layer was calculated in two cells, and its lone fragment binds more strongly in the wider one than in the narrower, that gain is left out, as is any smaller repulsion."}, "checks_against_measurements": ["This model missed our pass mark against published processes (70% of each outcome right, and temperatures within 50 K, better than guessing their median and 75% in order). So did an earlier version, whose cases guided its changes. It ran at its own doses, on flat faces, and is fitted to no case, but wasn't built blind to any. Growth counted, self-limited or not, at any temperature that the paper tried, unless one foreign solid stayed favoured. The figures are rev-vdW-DF2's. Its new cases are too few for a pass. Of 6 processes that grew the metal, it grew it in 3, but all of those are just old cases with one more dose. In 6 that grew an oxide or a nitride, it grew no metal, but nothing else either. For 7 precursors, its temperatures of decomposition were a mean 219 K from the published ones (42% of the absolute temperature; +162 K with its sign), or 120 K (23%; +40 K) if their carbon can become graphite, against 85 K for guessing their median. Many of the published ones are only upper bounds, and one is disputed. On the old cases, which are no test of the changes, it grew the metal in 19 of the 24 that did (RPBE in 4, and rev-vdW-DF2 in 2 if every adsorbate crowds every other), and wrongly in 3 of the 11 that didn't. It was off by 78 K (16%; +58 K) in 18 lowest reported temperatures of growth, against 47 K for guessing, and by 267 K (50%; +255 K) in 8 of decomposition, or 126 K (24%; +37 K) with graphite, against 86 K. Temperatures outside 50 to 650 °C count as those ends, and without graphite 9 of the 15 precursors didn't decompose below 650 °C. Most of the processes that grew the metal burn the ligands of Ru, Rh or Ir, and none confirms the model's growth from a chloride, or of a silicide or an aluminide.", "Against the tabulated enthalpies of 26 whole reactions of 12 precursors (halides, carbonyls and RuO₄), for each molecule of precursor, the mean absolute error was 1.57 eV (47% of the mean size) in rev-vdW-DF2, 1.59 (47%) in r²SCAN+rVV10, 1.94 (57%) in optB88-vdW and 1.76 (52%) in RPBE. Every one was too far uphill in every method, so the methods' spread doesn't show this error. VASP repeated three of them in all but RPBE, and was a further 0.05 to 0.36 eV uphill (2% to 13% of the error). In rev-vdW-DF2, 93 differences between them of over 0.3 eV (5.1 on average) were 15% off, and 95% had the right sign. So rev-vdW-DF2 missed our pass mark (0.5 eV and 15%). For 3 that burn two precursors' ligands, the mean absolute error was 5.53 eV (8.9% of the mean size) in rev-vdW-DF2, 4.46 (7.1%) in r²SCAN+rVV10, 5.67 (9.1%) in optB88-vdW and 4.88 (7.8%) in RPBE. So rev-vdW-DF2 missed our pass mark (the same).", "Against 15 barriers of small molecules on Ru, Rh, Ir and NiAl, derived from measurements (three are those of functionals that match molecular beams, one of them RPBE), the mean absolute error was 0.41 eV (46% of the mean size) in rev-vdW-DF2, 0.50 (55%) in r²SCAN+rVV10, 0.35 (39%) in optB88-vdW and 0.16 (18%) in RPBE. On average rev-vdW-DF2 put the 7 from the gas 0.56 eV (77%) too low, the 5 splittings on the surface 0.29 eV (31%) too low and the 3 recombinations 0.28 eV (22%) too high. In rev-vdW-DF2, 29 differences between them of over 0.2 eV (0.87 on average) were 58% off, and 86% had the right sign. So rev-vdW-DF2 missed our pass mark (0.2 eV and 25%, with differences under 50% off and 85% right in sign). RPBE met it. Trends between faces are barely tested. No measured case had a halogen, a precursor or a large ligand, or was on Mo or a silicide.", "Against 9 binding energies of H, O and small molecules on Ru, Rh and Ir, derived from measurements, the mean absolute error was 0.33 eV (29% of the mean size) in rev-vdW-DF2, 0.49 (43%) in r²SCAN+rVV10, 0.33 (29%) in optB88-vdW and 0.29 (25%) in RPBE. In rev-vdW-DF2, all of them were too strong. RPBE's error is mostly that of NH₃ and two alkanes, which it binds too weakly or not at all. In rev-vdW-DF2, 7 differences between them of over 0.2 eV (0.61 on average) were 25% off, and 100% had the right sign. So rev-vdW-DF2 missed our pass mark (0.2 eV and 25%, with differences under 50% off and 85% right in sign). Trends between faces are barely tested. No measured case had a halogen, a precursor or a large ligand, or was on Mo or a compound."], "this_network": {"fragments": 73, "steps": {"with a saddle": 133, "with an estimated top": 4, "left out for want of a value": 2}, "layers": 17, "left_out": ["Rh(acac)3* + O* → Rh(acac)2* + CH3C(O)2CHC(CH3)O*", "CH2* + O* → CH* + OH*"]}, "how_steps_are_given": "Each functional's list is the reaction energy and the barrier (electronic, in eV), and log10 of the rate constant per second at 200, 300 and 400 °C. All are for the bare face, and count from reactants that lie apart, so crowding changes them. A rate is the constant times each reactant's coverage, and a landing's is for one site at its dose's pressure. The bonds and the prefactor are rev-vdW-DF2's, and the prefactor goes with the electronic barrier at 300 °C. The lists of fastest steps rank only scissions, chosen transfers and desorption, and not additions or most other reverse steps, which may be faster.", "cycle": {"simulation": "rev-vdW-DF2's at 350 °C", "outcome": "self-limited growth", "its last cycle's balance for each Rh atom, to two figures, without traces but with side reactions, which an endless supply of gas can make huge": "Rh(acac)3(g) + 22 N2O(g) → Rh(s) + 11 CO2(g) + 0.32 HCN(g) + 3.4 CO(g) + 8.5 H2(g) + 22 N2(g) + 0.47 NO(g) + 1.8 H2O(g)", "route": "One closed route along that cycle's net flows, for one unit of Rh. Others run beside it, so its net reaction needn't be the balance.", "net": {"reaction": "Rh(acac)3(g) + 24 N2O(g) → Rh(s) + 15 CO2(g) + 21/2 H2(g) + 24 N2(g)", "electronic energy, and free energy at 200, 300 and 400 °C with each gas at 1 bar, in eV": {"rev-vdW-DF2": [-51.82, -71.13, -74.5, -77.93], "r²SCAN+rVV10": [-53.31, -72.62, -75.99, -79.42], "optB88-vdW": [-53.99, -73.31, -76.67, -80.1], "RPBE": [-55.5, -74.82, -78.18, -81.61]}, "agreement": "The functionals agree on the sign at 300 °C, where they differ by up to 3.68 eV, or 5% of its mean size.", "by_other_methods": {"about": "Enthalpy at 298 K, partly from measurement. The gases and the solid's free atoms are in each method, in Gaussians, with rev-vdW-DF2's vibrations. The atoms condense by their elements' measured enthalpies of sublimation (CRC Handbook, 2000), and a compound forms from its elements in rev-vdW-DF2. It has no spin–orbit coupling, whose lowering of a heavy atom would put deposition further downhill. No rate or simulation uses it. Against the tabulated enthalpies of 12 reductions of gaseous halides and oxides by H₂, the mean absolute error was 0.46 eV (20% of the mean size) in ωB97M-V, 0.55 (23%) in ωB97M(2) and 0.35 (15%) in CCSD(T). So ωB97M-V missed our pass mark (0.5 eV and 15%). On the 26 reactions by which the slabs' methods were checked, the mean absolute error was 0.72 eV (21% of the mean size) in ωB97M-V, 0.85 (25%) in ωB97M(2) and 0.32 (9.4%) in CCSD(T). On the 3 that burn ligands, the mean absolute error was 1.68 eV (2.7% of the mean size) in ωB97M-V, 1.68 (2.7%) in ωB97M(2) and 0.32 (2.1%) in CCSD(T) (on the 1 that gave a value). No scored case had Rh or Ir.", "enthalpy_at_25_°C_eV": {"ωB97M-V": -70.87, "ωB97M(2)": -70.09}}}, "doses": [{"dose": "Rh(acac)3", "sum": "Rh(acac)3(g) + 6 O* → Rh(s) + 6 CO2(g) + 21/2 H2(g) + 9 C*", "steps": [{"step": "Rh(acac)3(g) → Rh(acac)3*", "rev-vdW-DF2": [-2.44, 0.0, 3.6, 3.6, 3.5], "r²SCAN+rVV10": [-3.27, 0.0, 3.6, 3.6, 3.5], "optB88-vdW": [-2.52, 0.0, 3.6, 3.6, 3.5], "RPBE": [1.55, 1.55, -21.9, -19.1, -17.1]}, {"step": "Rh(acac)3* → Rh(CH3C(O)CHC(CH2)O)(acac)2* + H*", "rev-vdW-DF2": [-1.2, 0.39, 10.1, 10.6, 10.9], "r²SCAN+rVV10": [-1.55, 0.33, 10.7, 11.1, 11.4], "optB88-vdW": [-1.04, 0.5, 8.9, 9.6, 10.1], "RPBE": [0.23, 0.5, 8.9, 9.6, 10.1], "bonds_at_the_saddle": "C–H 1.39 Å", "log10_prefactor": 14.0}, {"step": "Rh(CH3C(O)CHC(CH2)O)(acac)2* → Rh(acac)2* + CH3C(O)CHC(CH2)O*", "rev-vdW-DF2": [-0.39, 0.96, 4.5, 6.2, 7.5], "r²SCAN+rVV10": [-0.4, 1.09, 3.1, 5.1, 6.5], "optB88-vdW": [-0.33, 0.92, 5.0, 6.6, 7.8], "RPBE": [-0.82, 0.56, 8.7, 9.8, 10.5], "bonds_at_the_saddle": "Rh–O 2.72 Å", "log10_prefactor": 14.7}, {"step": "Rh(acac)2* → Rh(CH3C(O)CHC(CH2)O)(acac)* + H*", "rev-vdW-DF2": [-0.42, 0.42, 10.5, 11.1, 11.5], "r²SCAN+rVV10": [-0.53, 0.39, 10.7, 11.3, 11.7], "optB88-vdW": [-0.36, 0.47, 9.9, 10.6, 11.1], "RPBE": [-0.28, 0.41, 10.6, 11.2, 11.6], "bonds_at_the_saddle": "C–H 1.41 Å", "log10_prefactor": 14.8}, {"step": "Rh(CH3C(O)CHC(CH2)O)(acac)* → Rh(acac)* + CH3C(O)CHC(CH2)O*", "note": "Its top is the highest of several saddles.", "rev-vdW-DF2": [0.93, 1.29, 0.2, 2.7, 4.3], "r²SCAN+rVV10": [1.1, 1.36, -0.5, 2.1, 3.8], "optB88-vdW": [0.89, 1.26, 0.6, 2.9, 4.6], "RPBE": [0.27, 1.07, 2.7, 4.7, 6.0], "bonds_at_the_saddle": "Rh–O 2.47 Å", "log10_prefactor": 14.0}, {"step": "Rh(acac)* → Rh(CH3C(O)CHC(CH2)O)* + H*", "rev-vdW-DF2": [-0.53, 0.35, 9.9, 10.3, 10.6], "r²SCAN+rVV10": [-0.7, 0.29, 10.5, 10.8, 11.0], "optB88-vdW": [-0.42, 0.46, 8.8, 9.4, 9.8], "RPBE": [-0.15, 0.61, 7.1, 8.0, 8.7], "bonds_at_the_saddle": "C–H 1.40 Å", "log10_prefactor": 13.4}, {"step": "Rh(CH3C(O)CHC(CH2)O)* → Rh* + CH3C(O)CHC(CH2)O*", "rev-vdW-DF2": [0.39, 0.71, 5.3, 6.6, 7.6], "r²SCAN+rVV10": [0.37, 0.68, 5.6, 6.9, 7.8], "optB88-vdW": [0.41, 0.71, 5.3, 6.6, 7.6], "RPBE": [0.4, 0.77, 4.7, 6.2, 7.2], "bonds_at_the_saddle": "Rh–O 2.38 Å", "log10_prefactor": 12.9}, {"step": "CH3C(O)CHC(CH2)O* → CH2C(O)CHC(CH2)O* + H*", "times": "3", "rev-vdW-DF2": [-0.4, 0.26, 10.7, 10.9, 11.1], "r²SCAN+rVV10": [-0.52, 0.2, 11.3, 11.4, 11.6], "optB88-vdW": [-0.29, 0.39, 9.3, 9.8, 10.2], "RPBE": [-0.12, 0.52, 7.9, 8.7, 9.2], "bonds_at_the_saddle": "C–H 1.44 Å", "log10_prefactor": 13.2}, {"step": "CH2C(O)CHC(CH2)O* → CH2C(O)CHC(CH)O* + H*", "times": "3", "rev-vdW-DF2": [0.54, 1.13, 3.2, 5.1, 6.4], "r²SCAN+rVV10": [0.63, 1.24, 2.0, 4.1, 5.5], "optB88-vdW": [0.62, 1.2, 2.4, 4.4, 5.8], "RPBE": [0.38, 0.99, 4.7, 6.3, 7.4], "bonds_at_the_saddle": "C–H 1.58 Å", "log10_prefactor": 15.0}, {"step": "CH2C(O)CHC(CH)O* → CH2C(O)CHCO* + CH*", "times": "3", "rev-vdW-DF2": [-0.68, 0.52, 7.8, 8.7, 9.4], "r²SCAN+rVV10": [-0.86, 0.52, 7.8, 8.7, 9.4], "optB88-vdW": [-0.59, 0.6, 7.0, 8.1, 8.8], "RPBE": [-0.45, 0.65, 6.4, 7.6, 8.4], "bonds_at_the_saddle": "C–C 1.82 Å", "log10_prefactor": 13.3}, {"step": "CH2C(O)CHCO* → CH2C(CH)O* + CO*", "times": "3", "rev-vdW-DF2": [-0.26, 0.82, 5.4, 6.9, 7.9], "r²SCAN+rVV10": [-0.28, 0.91, 4.4, 6.1, 7.3], "optB88-vdW": [-0.23, 0.81, 5.5, 7.0, 8.0], "RPBE": [-0.44, 0.6, 7.7, 8.8, 9.6], "bonds_at_the_saddle": "C–C 1.83 Å", "log10_prefactor": 14.1}, {"step": "CH2C(CH)O* → CH2C(C)O* + H*", "times": "3", "rev-vdW-DF2": [-0.1, 0.45, 10.3, 10.9, 11.4], "r²SCAN+rVV10": [-0.17, 0.56, 9.1, 10.0, 10.6], "optB88-vdW": [-0.02, 0.47, 10.1, 10.8, 11.3], "RPBE": [-0.04, 0.23, 12.6, 12.9, 13.1], "bonds_at_the_saddle": "C–H 1.55 Å", "log10_prefactor": 14.9}, {"step": "CH2C(C)O* → CH2CO* + C*", "times": "3", "rev-vdW-DF2": [-0.29, 0.55, 8.4, 9.3, 10.0], "r²SCAN+rVV10": [-0.39, 0.65, 7.3, 8.5, 9.3], "optB88-vdW": [-0.27, 0.54, 8.5, 9.4, 10.1], "RPBE": [-0.27, 0.39, 10.1, 10.8, 11.2], "bonds_at_the_saddle": "C–C 1.99 Å", "log10_prefactor": 14.2}, {"step": "CH2CO* → CHCO* + H*", "times": "3", "rev-vdW-DF2": [-0.17, 0.5, 9.6, 10.3, 10.8], "r²SCAN+rVV10": [-0.14, 0.56, 8.9, 9.7, 10.3], "optB88-vdW": [-0.12, 0.55, 9.0, 9.8, 10.4], "RPBE": [-0.26, 0.4, 10.6, 11.2, 11.6], "bonds_at_the_saddle": "C–H 1.54 Å", "log10_prefactor": 14.7}, {"step": "CHCO* → CO* + CH*", "times": "3", "rev-vdW-DF2": [-1.19, 0.24, 11.0, 11.4, 11.7], "r²SCAN+rVV10": [-1.33, 0.2, 11.4, 11.8, 12.0], "optB88-vdW": [-1.13, 0.32, 10.1, 10.7, 11.0], "RPBE": [-1.11, 0.31, 10.2, 10.8, 11.1], "bonds_at_the_saddle": "C–C 1.59 Å", "log10_prefactor": 13.5}, {"step": "CO* + O* → CO2*", "times": "6", "rev-vdW-DF2": [0.95, 1.43, -2.1, 0.6, 2.5], "r²SCAN+rVV10": [1.12, 1.54, -3.2, -0.3, 1.7], "optB88-vdW": [0.86, 1.39, -1.6, 1.0, 2.9], "RPBE": [0.38, 1.36, -1.2, 1.3, 3.1], "bonds_at_the_saddle": "O–C 1.78 Å", "log10_prefactor": 13.2}, {"step": "CO2* → CO2(g)", "times": "6", "rev-vdW-DF2": [0.17, 0.17, 12.3, 12.4, 12.5], "r²SCAN+rVV10": [0.27, 0.27, 11.3, 11.6, 11.8], "optB88-vdW": [0.23, 0.23, 11.7, 11.9, 12.1], "RPBE": [-0.11, 0.0, 13.0, 13.1, 13.1], "log10_prefactor": 14.0}, {"step": "CH* → C* + H*", "times": "6", "rev-vdW-DF2": [0.28, 1.03, 3.5, 5.2, 6.4], "r²SCAN+rVV10": [0.17, 0.98, 3.9, 5.6, 6.8], "optB88-vdW": [0.35, 1.09, 2.8, 4.6, 5.9], "RPBE": [0.37, 1.1, 2.7, 4.5, 5.9], "bonds_at_the_saddle": "C–H 1.61 Å", "log10_prefactor": 14.2}, {"step": "2 H* → H2*, with no saddle by assumption", "times": "21/2", "note": "Many starts of H2* fell apart as they relaxed on the learned potential PET-MAD, so the simulation lets it split and rejoin with no saddle, beside any path that has one. DFT didn't test that.", "reaction_energy_eV": {"rev-vdW-DF2": 0.57, "r²SCAN+rVV10": 0.62, "optB88-vdW": 0.53, "RPBE": 0.53}}, {"step": "H2* → H2(g)", "times": "21/2", "rev-vdW-DF2": [0.47, 0.47, 9.4, 10.2, 10.7], "r²SCAN+rVV10": [0.65, 0.65, 7.4, 8.6, 9.3], "optB88-vdW": [0.39, 0.39, 10.3, 10.9, 11.3], "RPBE": [0.22, 0.22, 12.0, 12.3, 12.6], "log10_prefactor": 14.3}, {"step": "Rh* → Rh(s)", "reaction_energy_eV": {"rev-vdW-DF2": -1.55, "r²SCAN+rVV10": -1.62, "optB88-vdW": -1.47, "RPBE": -1.36}}]}, {"dose": "N2O", "sum": "24 N2O(g) + 9 C* → 9 CO2(g) + 24 N2(g) + 6 O*", "steps": [{"step": "N2O(g) → N2O*", "times": "24", "rev-vdW-DF2": [-0.6, 0.0, 5.1, 5.0, 5.0], "r²SCAN+rVV10": [-0.79, 0.0, 5.1, 5.0, 5.0], "optB88-vdW": [-0.57, 0.0, 5.1, 5.0, 5.0], "RPBE": [0.22, 0.22, -0.8, -0.3, 0.1]}, {"step": "N2O* → N2* + O*", "times": "24", "rev-vdW-DF2": [-2.52, 0.21, 11.7, 12.1, 12.3], "r²SCAN+rVV10": [-2.7, 0.24, 11.3, 11.8, 12.1], "optB88-vdW": [-2.65, 0.1, 12.8, 13.0, 13.1], "RPBE": [-2.58, 0.17, 12.1, 12.4, 12.6], "bonds_at_the_saddle": "N–O 1.54 Å", "log10_prefactor": 13.9}, {"step": "N2* → N2(g)", "times": "24", "rev-vdW-DF2": [0.64, 0.64, 9.1, 10.1, 10.8], "r²SCAN+rVV10": [0.76, 0.76, 7.8, 9.0, 9.9], "optB88-vdW": [0.63, 0.63, 9.2, 10.2, 10.9], "RPBE": [0.21, 0.21, 13.0, 13.1, 13.1], "log10_prefactor": 15.7}, {"step": "C* + O* → CO*", "times": "9", "rev-vdW-DF2": [-0.96, 1.84, -6.1, -2.7, -0.3], "r²SCAN+rVV10": [-0.79, 2.03, -8.2, -4.4, -1.8], "optB88-vdW": [-1.0, 1.84, -6.1, -2.7, -0.3], "RPBE": [-1.24, 1.8, -5.7, -2.4, 0.0], "bonds_at_the_saddle": "C–O 1.86 Å", "log10_prefactor": 13.5}, {"step": "CO* + O* → CO2*", "times": "9", "values": "as above"}, {"step": "CO2* → CO2(g)", "times": "9", "values": "as above"}]}]}, "competing_reactions": {"fastest_steps_of_each_reactant_and_ligand": {"Rh(acac)3*": [{"step": "Rh(acac)3* → Rh(CH3C(O)CHC(CH2)O)(acac)2* + H*", "values": "as above"}, {"step": "Rh(acac)3* → Rh(acac)2* + acac*", "note": "Its top isn't a converged saddle, but is held where a learned potential's was.", "rev-vdW-DF2": [-1.3, 0.82, 5.0, 6.5, 7.5], "r²SCAN+rVV10": [-1.54, 0.94, 3.7, 5.4, 6.6], "optB88-vdW": [-1.12, 0.77, 5.5, 6.9, 7.9], "RPBE": [-0.33, 0.83, 4.8, 6.4, 7.4], "log10_prefactor": 13.7}, {"step": "Rh(acac)3* + O* → Rh(CH3C(O)CHC(CH2)O)(acac)2* + OH*", "rev-vdW-DF2": [-0.91, 1.03, 3.2, 4.9, 6.2], "r²SCAN+rVV10": [-1.26, 1.04, 3.1, 4.8, 6.1], "optB88-vdW": [-0.79, 1.04, 3.2, 4.9, 6.1], "RPBE": [0.53, 0.99, 3.7, 5.3, 6.5], "bonds_at_the_saddle": "C–H 1.39 Å, H–O 1.19 Å", "log10_prefactor": 14.0}, {"step": "Rh(acac)3* → Rh(acac)3(g)", "rev-vdW-DF2": [2.44, 2.44, -4.0, 0.6, 3.9], "r²SCAN+rVV10": [3.27, 3.27, -12.9, -6.7, -2.4], "optB88-vdW": [2.52, 2.52, -4.8, 0.0, 3.3], "RPBE": [-1.55, 0.0, 13.0, 13.1, 13.1], "log10_prefactor": 22.1}], "N2O*": [{"step": "N2O* → N2* + O*", "values": "as above"}, {"step": "N2O* → N2O(g)", "rev-vdW-DF2": [0.6, 0.6, 10.1, 11.2, 11.9], "r²SCAN+rVV10": [0.79, 0.79, 8.1, 9.5, 10.5], "optB88-vdW": [0.57, 0.57, 10.4, 11.4, 12.1], "RPBE": [-0.22, 0.0, 13.0, 13.1, 13.1], "log10_prefactor": 16.5}, {"step": "N2O* → NO* + N*", "rev-vdW-DF2": [-1.91, 0.2, 10.8, 11.1, 11.3], "r²SCAN+rVV10": [-2.05, 0.16, 11.2, 11.4, 11.6], "optB88-vdW": [-1.86, 0.19, 10.8, 11.1, 11.3], "RPBE": [-1.74, 0.37, 8.9, 9.6, 10.0], "bonds_at_the_saddle": "N–N 1.62 Å", "log10_prefactor": 12.8}], "acac*": [{"step": "acac* → CH3C(O)CHC(CH2)O* + H*", "rev-vdW-DF2": [-0.29, 0.39, 10.5, 11.1, 11.4], "r²SCAN+rVV10": [-0.41, 0.32, 11.2, 11.6, 11.9], "optB88-vdW": [-0.25, 0.46, 9.8, 10.4, 10.9], "RPBE": [-0.26, 0.43, 10.1, 10.7, 11.2], "bonds_at_the_saddle": "C–H 1.42 Å", "log10_prefactor": 14.5}, {"step": "acac* + O* → CH3C(O)CHC(CH2)O* + OH*", "rev-vdW-DF2": [0.0, 1.11, 3.2, 5.0, 6.3], "r²SCAN+rVV10": [-0.12, 1.1, 3.3, 5.1, 6.4], "optB88-vdW": [0.01, 1.17, 2.5, 4.4, 5.8], "RPBE": [0.04, 1.17, 2.6, 4.5, 5.9], "bonds_at_the_saddle": "C–H 1.43 Å, H–O 1.35 Å", "log10_prefactor": 14.8}]}, "the_precursor_alone": {"about": "One dose and purge of the precursor on the clean face at 400 °C, in rev-vdW-DF2's simulation.", "gases_given_off_less_taken_up_per_nm2": {"H2(g)": 6.1, "CO(g)": 3.5, "Rh(acac)3(g)": -0.58}, "left_on_each_nm2": {"C*": 4.0, "C2*": 0.59}, "one_of_its_routes": "Rh(acac)3(g) → Rh(s) + 6 CO(g) + 21/2 H2(g) + 9 C*", "steps": [{"step": "Rh(acac)3(g) → Rh(acac)3*", "values": "as above"}, {"step": "Rh(acac)3* → Rh(CH3C(O)CHC(CH2)O)(acac)2* + H*", "values": "as above"}, {"step": "Rh(CH3C(O)CHC(CH2)O)(acac)2* → Rh(acac)2* + CH3C(O)CHC(CH2)O*", "values": "as above"}, {"step": "Rh(acac)2* → Rh(CH3C(O)CHC(CH2)O)(acac)* + H*", "values": "as above"}, {"step": "Rh(CH3C(O)CHC(CH2)O)(acac)* → Rh(acac)* + CH3C(O)CHC(CH2)O*", "values": "as above"}, {"step": "Rh(acac)* → Rh(CH3C(O)CHC(CH2)O)* + H*", "values": "as above"}, {"step": "Rh(CH3C(O)CHC(CH2)O)* → Rh* + CH3C(O)CHC(CH2)O*", "values": "as above"}, {"step": "CH3C(O)CHC(CH2)O* → CH2C(O)CHC(CH2)O* + H*", "times": "3", "values": "as above"}, {"step": "CH2C(O)CHC(CH2)O* → CH2C(O)CHC(CH)O* + H*", "times": "3", "values": "as above"}, {"step": "CH2C(O)CHC(CH)O* → CH2C(O)CHCO* + CH*", "times": "3", "values": "as above"}, {"step": "CH2C(O)CHCO* → CH2C(CH)O* + CO*", "times": "3", "values": "as above"}, {"step": "CH2C(CH)O* → CH2C(C)O* + H*", "times": "3", "values": "as above"}, {"step": "CH2C(C)O* → CH2CO* + C*", "times": "3", "values": "as above"}, {"step": "CH2CO* → CHCO* + H*", "times": "3", "values": "as above"}, {"step": "CHCO* → CO* + CH*", "times": "3", "values": "as above"}, {"step": "CO* → CO(g)", "times": "6", "rev-vdW-DF2": [2.1, 2.1, -5.7, -1.9, 0.7], "r²SCAN+rVV10": [2.3, 2.3, -7.8, -3.7, -0.8], "optB88-vdW": [2.0, 2.0, -4.6, -1.0, 1.5], "RPBE": [1.58, 1.58, -0.2, 2.7, 4.6], "log10_prefactor": 16.6}, {"step": "CH* → C* + H*", "times": "6", "values": "as above"}, {"step": "2 H* → H2*, with no saddle by assumption", "times": "21/2", "values": "as above"}, {"step": "H2* → H2(g)", "times": "21/2", "values": "as above"}, {"step": "Rh* → Rh(s)", "values": "as above"}]}, "by_thermodynamics": {"about": "Each reactant's most favourable overall reaction by itself or with the film, whatever its rate, among the calculated solids and this network's gases, by rev-vdW-DF2's free energy at 300 °C.", "Rh(acac)3": {"reaction": "Rh(acac)3(g) → Rh(s) + 27/4 C(s) + 3 CO2(g) + 21/4 CH4(g)", "electronic energy, and free energy at 200, 300 and 400 °C with each gas at 1 bar, in eV": {"rev-vdW-DF2": [-4.12, -9.22, -10.18, -11.11], "r²SCAN+rVV10": [-3.84, -8.94, -9.89, -10.83], "optB88-vdW": [-4.01, -9.11, -10.07, -11.0], "RPBE": [-4.95, -10.05, -11.01, -11.94]}, "agreement": "The functionals agree on the sign at 300 °C, where they differ by up to 1.12 eV, or 11% of its mean size."}, "N2O": {"reaction": "1/2 Rh(s) + N2O(g) → 1/2 RhO2(s) + N2(g)", "electronic energy, and free energy at 200, 300 and 400 °C with each gas at 1 bar, in eV": {"rev-vdW-DF2": [-1.69, -1.63, -1.61, -1.59], "r²SCAN+rVV10": [-1.93, -1.86, -1.84, -1.83], "optB88-vdW": [-1.89, -1.82, -1.8, -1.79], "RPBE": [-1.31, -1.25, -1.23, -1.21]}, "agreement": "The functionals agree on the sign at 300 °C, where they differ by up to 0.61 eV, or 38% of its mean size."}}, "decomposition_in_the_gas": {"method": "Single points in Gaussian bases in our DFT code, on PBE0-D3(BJ) structures, for the single steps that a search with the learned potential OrbMol-v2 found likeliest. Saddles have transition-state theory's rates, and bonds that break without one a ceiling, from rejoining at every collision. The rates are for 10 Pa of the vapour in 100 Pa of N2, and are forward ones alone, so less is lost where the products rejoin. Surfaces, chains and routes of several steps aren't counted, and can be far faster. Against 5 measured rates of silanes' and aluminium alkyls' eliminations at high pressure, the rates were off by a mean factor of 18.1 in ωB97M-V, 19.8 in PBE0-D3(BJ) and 86.0 in r²SCAN-D4. As free-energy barriers, in ωB97M-V, 8 differences between them of over 0.2 eV (0.68 on average) were 29% off, and 100% had the right sign. So ωB97M-V missed our pass mark (tenfold, with differences under 50% off and 85% right in sign). No transition metal's rate was checked, nor the slowing at low pressure. These rates aren't in the simulation.", "Rh(acac)3": {"fastest_at_400_°C": "Rh(acac)3 → Rh(acac)2 + acac", "log10 of a ceiling on the calculated channels' forward rate per second at 200, 300 and 400 °C": {"ωB97M-V": [-8.3, -3.0, 0.8], "PBE0-D3(BJ)": [-8.3, -2.9, 0.8], "r²SCAN-D4": [-11.1, -5.8, -1.7], "ωB97M(2)": [-11.8, -5.9, -1.7]}}, "N2O": {"fastest_at_400_°C": "N2O → N2 + O", "doubts": ["Some of these results are doubtful; see the notes after them."], "log10 of a ceiling on the calculated channels' forward rate per second at 200, 300 and 400 °C": {"ωB97M-V": [-8.2, -5.2, -3.2], "PBE0-D3(BJ)": [-12.3, -8.5, -5.9], "r²SCAN-D4": [-14.2, -10.2, -7.3], "ωB97M(2)": [-8.5, -5.5, -3.4], "CCSD(T)": [-7.4, -4.6, -2.6]}, "notes_on_the_results": {"doubts": ["The fastest channel, N2O → N2 + O, needs a change of spin, so its real rate may be lower by many powers of ten."]}}}}, "simulated_growth": {"about": "Simulated every 25 °C. Growth is the metal's atoms a nm² in the last cycle, and counts from 0.15. It's unlimited, as in chemical vapour deposition, if it's over 30 or if a dose of the precursor by itself still deposits over a quarter as much after 200 to 1,900 s of it, on the shared steps, which lack any traps or routes that this cycle's add. That deposit may then still be changing, by tenfold or more. What one reactant deposits otherwise is named at about that share, and etching is a net loss of the metal. Such rates assume an endless supply of gas. Self-limited growth needn't be saturated, since the cycle may clear the residues that stop a reactant by itself. A window is where growth is self-limited, the metal's share of the deposit is within 9 at.% of the film's, the precursor doesn't go on depositing with its residues, and no foreign solid is named. One is named only if it's favoured at the end of every dose (in unlimited growth, of the precursor's), among the elements and the incomplete set of compounds, nearly all binary, that were calculated. The face also has to hold over one atom a nm² of each of its foreign elements, even if only in whole ligands, so a solid may be favoured within a window too. Of several, the one that gains most for each of its atoms is named, though another may be more stable. All four functionals put every checked deposition from a halide, a carbonyl or RuO4 too far uphill, by about half of its enthalpy's mean size, so a lack of growth, or etching, may be false even where they agree.", "doubt": "The precursor's carbon has no sink in the model's main runs, so any that stays shuts the face, and limits the growth by assumption. A lack of deposition by the precursor alone, or a window's upper end, is therefore no sign that it's stable. In the other limit, if its carbon can also become graphite with no barrier, which may be too easy, the precursor alone first goes on depositing at 225 °C in rev-vdW-DF2. Only bare C atoms and chains become graphite, so any other fragments can jam the face, and delay that by over 100 K. Whether rev-vdW-DF2 has a window rests on which adsorbates are assumed to crowd each other.", "rev-vdW-DF2": {"outcomes": {"50 to 175 °C": "no growth of Rh, with solid C favoured", "200 to 250 °C": "self-limited growth, with solid C favoured", "275 to 650 °C": "self-limited growth"}, "°C": [100, 150, 200, 250, 300, 350, 400], "Rh in a cycle": [0, 0.025, 0.23, 0.68, 0.73, 0.73, 0.83], "Rh from the precursor alone, with no sink for its carbon": [0, 0, 0, 0, 0, 0, 0], "Rh from the precursor alone, if its residues can form solids, and its carbon graphite, with no barrier": [0, 0, 0.063, 1.3, 15, 120, 770], "still_changing_in_the_last_cycle": "200 to 225 °C", "C left in broken ligands by its first dose": [8.2, 8.8, 8.0, 7.2, 6.6, 5.9, 5.2], "at_175_°C_where_the_cycles_give_no_growth": {"left_on_each_nm2": {"CH*": 5.6, "O*": 5.6, "NO*": 1.2, "C*": 1.1}, "most_limiting_step": "CH* + O* → HCO*, in the dose and purge of N2O. Its barrier on the bare face is 1.68 eV. Made ten times faster both ways, it raises the growth a few cycles later from 0.095 to 0.23, the most of 32 tried that pile up no residue. Over the last 20 of 200 more cycles the mean growth is 0.14 with that haste, and 0.083 without."}}, "r²SCAN+rVV10": {"outcomes": {"50 to 200 °C": "no growth of Rh, with solid C favoured", "225 to 275 °C": "self-limited growth, with solid C favoured", "300 to 650 °C": "self-limited growth"}, "°C": [100, 150, 200, 250, 300, 350, 400], "Rh in a cycle": [0, 0.0072, 0.087, 0.46, 0.84, 0.89, 0.97], "Rh from the precursor alone, with no sink for its carbon": [0, 0.0091, 0, 0, 0, 0, 0], "Rh from the precursor alone, if its residues can form solids, and its carbon graphite, with no barrier": [0, 0.02, 0.038, 0.66, 7.9, 73, 460], "still_changing_in_the_last_cycle": "225 °C", "C left in broken ligands by its first dose": [8.3, 8.5, 11, 7.8, 7.9, 7.7, 7.3], "at_200_°C_where_the_cycles_give_no_growth": {"left_on_each_nm2": {"CH*": 6.1, "O*": 4.2, "NO*": 2.2, "N*": 1.3}, "most_limiting_step": "None was confirmed. Making CH* + O* → HCO* ten times faster both ways raises the growth a few cycles later from 0.087 to 0.15, the most of 34 tried that pile up no residue, but that gain fades. Over the last 20 of 200 more cycles the mean growth is 0.11 with that haste, and 0.077 without. No other step was followed so long."}}, "optB88-vdW": {"outcomes": {"50 to 150 °C": "no growth of Rh, with solid C favoured", "175 to 225 °C": "self-limited growth, with solid C favoured", "250 to 650 °C": "self-limited growth"}, "°C": [100, 150, 200, 250, 300, 350, 400], "Rh in a cycle": [0, 0.084, 0.57, 0.84, 0.81, 0.83, 0.92], "Rh from the precursor alone, with no sink for its carbon": [0.005, 0, 0, 0, 0, 0, 0], "Rh from the precursor alone, if its residues can form solids, and its carbon graphite, with no barrier": [0.0052, 0.014, 0.28, 5.0, 55, 430, 2500], "C left in broken ligands by its first dose": [8.8, 9.8, 8.0, 7.5, 7.0, 6.2, 5.3], "at_150_°C_where_the_cycles_give_no_growth": {"left_on_each_nm2": {"O*": 7.8, "CH*": 6.9, "C*": 0.19, "CH3C*": 0.16}, "most_limiting_step": "C2H2* + O* → CHCHO*, in the dose and purge of N2O. Its barrier on the bare face is 1.52 eV. Made ten times faster both ways, it raises the growth a few cycles later from 0.084 to 0.17, the most of 38 tried that pile up no residue. Over the last 20 of 200 more cycles the mean growth is 0.17 with that haste, and 0.084 without."}}, "RPBE": {"outcomes": {"50 to 650 °C": "no growth of Rh"}, "°C": [100, 150, 200, 250, 300, 350, 400], "Rh in a cycle": [0, 0, 0, 0, 0, 0, 0], "Rh from the precursor alone, with no sink for its carbon": [0, 0, 0, 0, 0, 0, 0], "Rh from the precursor alone, if its residues can form solids, and its carbon graphite, with no barrier": [0, 0, 0, 0, 0, 0, 0], "C left in broken ligands by its first dose": [0, 0, 0, 0, 0, 0, 0], "at_400_°C_where_the_cycles_give_no_growth": {"left_on_each_nm2": {"O*": 6.8}}}, "rev-vdW-DF2, if every adsorbate crowds every other": {"50 to 125 °C": "no growth of Rh, with solid C favoured", "150 to 400 °C": "no growth of Rh, with solid RhO2 favoured", "425 °C": "no growth of Rh", "450 °C": "self-limited growth", "475 to 650 °C": "no growth of Rh"}}, "one_simulated_cycle": {"about": "Cycle 6 of rev-vdW-DF2's simulation at 350 °C, on each nm². Only the largest amounts are given.", "doses": [{"dose": "Rh(acac)3", "gases_given_off_less_taken_up": {"H2(g)": 6.2, "CO2(g)": 4.2, "CO(g)": 2.5, "H2O(g)": 1.3, "Rh(acac)3(g)": -0.73, "HCN(g)": 0.23}, "left_after_its_purge": {"C*": 4.0, "O*": 0.57, "C2*": 0.089}}, {"dose": "N2O", "gases_given_off_less_taken_up": {"N2O(g)": -16, "N2(g)": 16, "CO2(g)": 4.0, "NO(g)": 0.34, "H2O(g)": 0.018, "O2(g)": 0.008}, "left_after_its_purge": {"O*": 8.3, "CN*": 0.23}}]}, "simulated_window_up_to_400_°C": {"rev-vdW-DF2": "275 to 400 °C", "r²SCAN+rVV10": "300 to 400 °C", "optB88-vdW": "250 to 400 °C", "RPBE": "none", "agreement": "The functionals disagree on whether there is one.", "rev-vdW-DF2, if every adsorbate crowds every other": "none", "rev-vdW-DF2, if the steps whose tops weren't found have no barrier": "275 to 400 °C", "what the precursor's own deposition leaves of each window if its carbon can also become graphite with no barrier": {"rev-vdW-DF2": "none", "r²SCAN+rVV10": "none", "optB88-vdW": "none"}, "caveat": "Within rev-vdW-DF2's window, a long dose of the precursor by itself favours solid C. It might go on decomposing on that solid, which the model can't show, so a real window may end far lower.", "solids_within_a_cycle": "At 350 °C rev-vdW-DF2 favours solid C after Rh(acac)3, by 0.84 eV an atom; and RhO2 after N2O, by 0.07 eV an atom. The model keeps such atoms on top, for another dose to remove, so a real film may be less pure, or that solid.", "self-limited growth, without the window's other conditions": {"rev-vdW-DF2": "200 to 400 °C", "r²SCAN+rVV10": "225 to 400 °C", "optB88-vdW": "175 to 400 °C", "RPBE": "none"}}}